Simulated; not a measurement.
{"formula": "K2NpTaO6", "space_group": "Fm-3m", "property": "orbital make-up of the electronic states", "method": {"name": "r²SCAN+U (U = 1 eV on Np), with Löwdin's projections of the states", "program": "dft", "known_error": "We haven't tested it with a U on an f shell, and without a U another choice of orbitals often changes a share by 10 to 60% of itself, and typically moves a centre by 0.1 eV, or by 0.3 for an early metal's d and 0.7 for a metal's p."}, "notes": ["The DFT code projects the states on free atoms' orbitals, made orthogonal by Löwdin's method, and our own script averages over energy, so counts and shares are approximate.", "A shell's centre is the mean energy of the middle 80% of its filled states, over all its element's atoms, and its marks are the means around their 10% and 90% points. Its count includes its share of the bonds, so a formally empty shell has one too.", "What a shell has below the lowest energy that is counted, as in the 2s bands of N, O and F, is left out, so its count can be short.", "Energies are from the valence-band top, and states are counted down to −12 eV, or −17 for K 3p. A shell may have gaps between its marks, so its centre is a mean and needn't be a level. Weight in a distant band can pull a mark far out, and the centre too.", "The U lowers the filled states of the shell that it acts on and raises the empty ones, so these figures depend on its size.", "In reality the 5f states of Np are much changed by spin–orbit coupling and by correlation, which are left out, so their figures are only a rough guide.", "The shares of the highest filled and the lowest empty state are means over any states that are degenerate with them. Those within 0.3 eV can differ, since a flatter band nearby can outweigh that state.", "The rest of the states lies in shells that aren't named, such as most elements' outer s, or in no orbital, as between the atoms. Most metals' empty p shells aren't projected on, so their neighbours' counts and shares take in part of that weight.", "The d shell of Np is wide enough to take in part of the neighbours' states, so its weight in the filled states can be too high.", "These states are calculated without spin–orbit coupling, which would split Ta 5d.", "The remaining notes are on the crystal's structure and ground state.", "The ground state's moments on neptunium are the spins alone, without the orbital moments that spin–orbit coupling brings. The real moments on neptunium, and their order, may be quite different, or they may vanish.", "With spin–orbit coupling a gap in r²SCAN+U is usually too narrow, so it needn't be nearer the real one than the gap without.", "r²SCAN+U can choose the wrong magnetic order, or give one to a crystal that really has none."], "caution": "The crystal's structure or ground state is in some doubt; see the notes after the results.", "values": {"filled_shells": {"K 3p": {"electrons_per_atom": 6.0, "centre_eV": -12.54, "lower_mark_eV": -12.6, "upper_mark_eV": -12.5}, "Np 6d": {"electrons_per_atom": 1.6, "centre_eV": -3.93, "lower_mark_eV": -5.6, "upper_mark_eV": -2.8}, "Np 5f": {"electrons_per_atom": 3.6, "centre_eV": -1.9, "lower_mark_eV": -3.9, "upper_mark_eV": -0.3}, "Ta 5d": {"electrons_per_atom": 2.3, "centre_eV": -4.48, "lower_mark_eV": -5.6, "upper_mark_eV": -3.3}, "O 2p": {"electrons_per_atom": 4.8, "centre_eV": -3.07, "lower_mark_eV": -5.0, "upper_mark_eV": -1.5}}, "shares_within_0.3_eV_of_the_valence_band_top_percent": {"Np 5f": 64, "O 2p": 32, "Ta 5d": 2, "the rest": 1}, "shares_within_0.3_eV_of_the_conduction_band_bottom_percent": {"Np 5f": 80, "O 2p": 12, "Ta 5d": 5, "the rest": 3}, "shares_of_the_highest_filled_state_percent": {"Np 5f": 59, "O 2p": 40, "the rest": 1}, "shares_of_the_lowest_empty_state_percent": {"Np 5f": 84, "Ta 5d": 9, "O 2p": 5, "the rest": 2}}, "structure": {"cell": {"a": 8.279}, "sites": [["K", "8c", 0.25, 0.25, 0.25], ["Np", "4a", 0, 0, 0], ["Ta", "4b", 0.5, 0.5, 0.5], ["O", "24e", 0.2593, 0, 0]], "relaxed_in": "r²SCAN+U (U = 1 eV on Np)", "starting_structure": "a calculated one from the Alexandria database"}, "ground_state": {"method": "r²SCAN+U", "program": "dft", "energy_above_hull_meV_per_atom": 35, "magnetic_order": "antiferromagnetic"}, "notes_on_the_results": {"notes": ["The highest energy at which K 3p holds most of the states is −12.46 eV, and the next band begins 6.50 eV above that.", "The remaining notes are on the crystal's structure and ground state.", "An order of the f orbitals strains the crystal by up to 0.5%, which is averaged out in the structure that is given.", "The electrons with a U may settle in several states, and this is the lowest that a search found in this cell."]}, "run_times": {"this_property": ["r²SCAN+U single point with density of states (20 atoms, 5×5×5 k-mesh, 11×11×11 k-mesh for the density of states, spin-polarised): 52 s on 16 vCPUs (AMD EPYC)."]}}